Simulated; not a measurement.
{"formula": "ScCd", "space_group": "Pm-3m", "property": "surface energy and work function", "of": {"face": "(1 1 0)", "termination": "ScCd, with ScCd at 2.49 Å beneath it as cut"}, "method": {"name": "r²SCAN on a slab", "program": "dft", "known_error": "In our r²SCAN tests, work functions were 0.2 eV too low on average and up to 0.7 (37 faces of 16 crystals), and five elements' mean surface energies within 21% of measurement; compounds' are untested."}, "notes": ["The surface stress is rough: in our test on one face of a metal, it went from 0.8 to 1.9 N/m with the mesh and the thickness.", "The cut breaks 22.8 Sc–Cd (3.05 Å), 11.4 Cd–Cd (3.52 Å) and 11.4 Sc–Sc (3.52 Å) bonds per nm², for the two new faces together.", "The slab is bare and stoichiometric. A learned potential (PET-OMat) chose its cut and starting positions, from which r²SCAN relaxed it. A reconstruction may have been missed, and no other thickness was tried."], "structure": {"cell": {"a": 3.522}, "sites": [["Sc", "1a", 0, 0, 0], ["Cd", "1b", 0.5, 0.5, 0.5]], "relaxed_in": "r²SCAN", "starting_structure": "a calculated one from the Materials Project", "slab": {"atoms": 12, "thickness_A": 14.9, "surface_cell": {"a": 3.52, "b": 4.98, "gamma": 90.0}}}, "values": {"surface_energy_J_per_m2": 1.25, "work_function_eV": 3.96, "tensile_surface_stress_averaged_over_directions_N_per_m": 1.0, "outer_atoms_move_out_from_slab_middle_A": {"Cd": -0.01, "Sc": -0.03}}, "ground_state": {"method": "r²SCAN", "program": "dft", "energy_above_hull_meV_per_atom": 0, "magnetic_order": "none"}, "run_times": {"this_property": ["The learned potential PET-OMat, first guess at the structure, which DFT may not use (2 atoms): 10 s on 4 vCPUs (AMD EPYC).", "The learned potential PET-OMat, screening and relaxations of candidate slabs, 3 runs (at most 112 atoms): from 17 s (1 face) to 46 s (7 faces) on 16 vCPUs (AMD EPYC), summing to 84 s.", "r²SCAN relaxation in a fixed cell, 3 runs (cell with vacuum): from 15 s (16 atoms, 64 k-points, 4 steps) to 41 s (32 atoms, 40 k-points, 5 steps) on 16 vCPUs, summing to 72 s.", "r²SCAN relaxation in a fixed cell (8 atoms, 121 k-points, cell with vacuum, 4 steps): 43 s on 4 vCPUs (Intel Xeon Platinum 8488C).", "r²SCAN single point, 3 runs (cell with vacuum): from 13 s (16 atoms, 121 k-points) to 50 s (32 atoms, 77 k-points) on 16 vCPUs, summing to 82 s.", "r²SCAN single point, 5 runs: from 8 s (2 atoms, 4,864 k-points) to 86 s (4 atoms, 2,464 k-points) on 4 vCPUs, summing to 3.4 min.", "Together these used 81 vCPU-minutes.", "These runs were for 4 cuts of its faces together."]}}